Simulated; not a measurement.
{"formula": "Ir2InSi", "space_group": "P2/m", "property": "Mössbauer parameters", "of": {"nucleus": "193Ir"}, "method": {"name": "r²SCAN", "program": "dft", "known_error": "These runs use's own PAW data, which differ from the ground state's."}, "notes": ["Spin–orbit coupling is left out, which can move the gradients at and beside Ir and In. In our tests it moved some heavy elements' by next to nothing, and Bi's in Bi₂Se₃ by over half."], "values": {"sites": {"Ir": {"isomer_shift_mm_per_s": -0.76, "quadrupole_splitting_mm_per_s": 1.01, "Vzz_1e21_V_per_m2": 6.31, "asymmetry": 0.5, "Vzz_axis": "at 38° to its shortest bond (to Si)"}}}, "structure": {"cell": {"a": 2.921, "b": 2.897, "c": 7.248, "beta": 96.62}, "sites": [["Ir", "2m", 0.4216, 0, 0.3027], ["In", "1b", 0, 0.5, 0], ["Si", "1f", 0, 0.5, 0.5]], "relaxed_in": "r²SCAN", "starting_structure": "a calculated one from the Alexandria database"}, "ground_state": {"method": "r²SCAN", "program": "dft", "energy_above_hull_meV_per_atom": 101, "magnetic_order": "none"}, "notes_on_the_results": {"notes": ["The parameters are for atoms at rest. Velocities are for the γ ray of 73 keV. The splitting has the sign of eQVzz, for the ground level's tabulated quadrupole moment Q of +751 mb (Stone, IAEA, INDC(NDS)-0833, 2021).", "By Löwdin's projections in the DFT code, Ir's d orbitals hold 8.15 electrons, and dxy + dx²−y² − (dxz + dyz)/2 − dz² is +0.01, with z along the axis of Vzz. These counts move charge from anions to cations, so they compare only between sites with like neighbours, and to about 0.03 electron. A positive imbalance makes Vzz more positive, but uneven p orbitals, which aren't counted, often outweigh it.", "The isomer shift is against Ir metal, from the density at the nucleus by a straight line that is fitted to the measured shifts of 7 sites. So few sites make the known error itself unsure, and five of them are complex ions, which we calculated in salts of our own choice."]}, "run_times": {"this_property": ["r²SCAN single point with electric field gradients (4 atoms, 16,200 k-points): 1.8 min on 16 vCPUs (Intel Xeon).", "r²SCAN single point with electric field gradients on a coarser k-mesh as a check (4 atoms, 6,210 k-points): 1.9 min on 4 vCPUs (Intel Xeon).", "r²SCAN single point (4 atoms, 3,528 k-points): 18 s on 16 vCPUs (Intel Xeon).", "Together these used 40 vCPU-minutes."]}}